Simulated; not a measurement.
{"formula": "TbYCu2O4", "space_group": "P-3m1", "property": "effective masses", "method": {"name": "r²SCAN without spin–orbit coupling or phonons, as the bare bands' conductivity masses, averaged over each edge's carriers at 300 K", "program": "Our DFT code and BoltzTraP2 26.3.1"}, "notes": ["A carrier's mass is the harmonic mean over directions.", "The distance to the next band is the least at one k-point, among the states within 0.1 eV of the edge.", "Real 4f levels, which are left out, can lie within the gap, and then take the place of a band edge.", "The remaining notes are on the crystal's structure and ground state.", "Tb is calculated as trivalent, with its 4f electrons held in the core, so their moment and levels are left out. Its PAW file is pslibrary's, regenerated with an added f projector that was set by agreement with VASP.", "r²SCAN binds monovalent Cu in oxides too weakly against divalent Cu and the metal, by about 0.1 eV for each Cu atom in our test against measurement. So it makes Cu₂O unstable against CuO and Cu, though the real one is stable. Tb's filled 4f level can really lie above the anions' bands, and narrow the gap greatly.", "r²SCAN puts Cu's and Ag's filled d levels too high, so such a compound's gap is typically 0.8 to 1.5 eV too narrow, and can close."], "caution": "Some of these results are doubtful; see the notes after them.", "values": {"electron_mass_mₑ": 0.8, "electron_masses_by_direction_mₑ": {"in the ab plane": 0.75, "along c": 0.91}, "electron_density_of_states_mass_mₑ": 1.8, "effective_density_of_conduction_states_at_300_K_per_cm3": 6.1e+19, "conduction_bottom_at": "M", "distance_to_the_next_conduction_band_eV": 0.5, "hole_mass_mₑ": 3.5, "hole_masses_by_direction_mₑ": {"in the ab plane": 2.7, "along c": 8.7}, "hole_density_of_states_mass_mₑ": 13, "effective_density_of_valence_states_at_300_K_per_cm3": 1.2e+21, "valence_top_at": "H", "distance_to_the_next_valence_band_eV": 0.0}, "structure": {"cell": {"a": 3.547, "c": 11.331}, "sites": [["Tb", "1a", 0, 0, 0], ["Y", "1b", 0, 0, 0.5], ["Cu", "2d", "1/3", "2/3", 0.2507], ["O", "2d", "1/3", "2/3", 0.0912], ["O", "2d", "1/3", "2/3", 0.4102]], "relaxed_in": "r²SCAN", "starting_structure": "a calculated one from the Open Quantum Materials Database"}, "ground_state": {"method": "r²SCAN", "program": "our DFT code", "energy_above_hull_meV_per_atom": 23, "magnetic_order_without_4f_moments": "none"}, "notes_on_the_results": {"notes": ["Two bands meet at the valence top, to within 5 meV."], "on_the_method": {"known_error": "We have no test on bands as narrow as its holes', whose masses depend strongly on the functional, and whose real carriers often hop as small polarons."}}, "run_times": {"this_property": ["Our DFT code, r²SCAN single point with band energies (8 atoms, 98 k-points, bands at 69 k-points): 16 s on 4 vCPUs (Intel Xeon).", "Our DFT code, r²SCAN single point with band energies, 4 runs (8 atoms, 98 k-points): from 4 s to 8 s (both of those: bands at 320 k-points) on 16 vCPUs, summing to 26 s.", "BoltzTraP2, band interpolation and Boltzmann transport (8 atoms, 8 bands, 576 irreducible k-points): 13 s on 4 vCPUs (AMD EPYC).", "Together these used 8.9 vCPU-minutes."]}}